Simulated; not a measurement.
{"formula": "CaYAgTe3", "space_group": "P2_1/m", "property": "electric field gradients and quadrupole couplings", "method": {"name": "r²SCAN+rVV10", "program": "dft", "known_error": "In our tests on 74 crystals, 83 quadrupole couplings of various elements lay typically 10% from the measured ones, and within 25% four times in five, though small ones can be far off."}, "notes": ["The gradients are for atoms at rest. Vzz is the tensor's principal value of largest size. A coupling is the size of eQVzz/h, for the isotope's tabulated quadrupole moment Q (Stone, IAEA, INDC(NDS)-0833, 2021). A site's number counts its element's sites in the structure's order.", "Spin–orbit coupling is left out, which can move the gradients at and beside Te. In our tests it moved some heavy elements' by next to nothing, and Bi's in Bi₂Se₃ by over half.", "The remaining notes are on the crystal's structure and ground state.", "r²SCAN+rVV10 puts Cu's and Ag's filled d levels too high, so such a compound's gap is typically 0.6 to 1.1 eV too narrow, and can close.", "With spin–orbit coupling a gap in r²SCAN+rVV10 is usually too narrow, so it needn't be nearer the real one than the gap without."], "caution": "Some of these results are doubtful; see the notes after them.", "values": {"sites": {"Ag": {"Vzz_1e21_V_per_m2": 2.04, "asymmetry": 0.83}, "Ca": {"Vzz_1e21_V_per_m2": -1.32, "asymmetry": 0.46, "Vzz_axis": "along b", "isotope": "43Ca", "quadrupole_coupling_size_MHz": 1.31, "highest_NQR_line_MHz": 0.274}, "Y": {"Vzz_1e21_V_per_m2": 1.47, "asymmetry": 0.82}, "Te1": {"Vzz_1e21_V_per_m2": 14.5, "asymmetry": 0.22}, "Te2": {"Vzz_1e21_V_per_m2": -3.56, "asymmetry": 0.13}, "Te3": {"Vzz_1e21_V_per_m2": 21.1, "asymmetry": 0.63}}}, "structure": {"cell": {"a": 8.441, "b": 4.288, "c": 10.131, "beta": 103.37}, "sites": [["Ag", "2e", 0.0823, 0.25, 0.0829], ["Ca", "2e", 0.2095, 0.25, 0.7746], ["Y", "2e", 0.6811, 0.25, 0.6708], ["Te", "2e", 0.0704, 0.25, 0.356], ["Te", "2e", 0.5839, 0.25, 0.3526], ["Te", "2e", 0.7216, 0.25, 0.9793]], "relaxed_in": "r²SCAN+rVV10", "starting_structure": "a calculated one from the Alexandria database"}, "ground_state": {"method": "r²SCAN+rVV10", "program": "dft", "energy_above_hull_meV_per_atom": 6, "magnetic_order": "none"}, "notes_on_the_results": {"notes": ["Where the asymmetry is near 1, Vzz's sign and axis say little."]}, "run_times": {"this_property": ["r²SCAN+rVV10 single point with electric field gradients (12 atoms, 120 k-points): 11 s on 16 vCPUs (AMD EPYC)."]}}